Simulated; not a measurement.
{"formula": "YRuIn", "space_group": "P-62m", "property": "electric field gradients and quadrupole couplings", "method": {"name": "r²SCAN", "program": "dft", "known_error": "In our tests on 74 crystals, 83 quadrupole couplings of various elements lay typically 10% from the measured ones, and within 25% four times in five, though small ones can be far off."}, "notes": ["The gradients are for atoms at rest. Vzz is the tensor's principal value of largest size. A coupling is the size of eQVzz/h, for the isotope's tabulated quadrupole moment Q (Stone, IAEA, INDC(NDS)-0833, 2021). A site's number counts its element's sites in the structure's order.", "Spin–orbit coupling is left out, which can move the gradients at and beside In. In our tests it moved some heavy elements' by next to nothing, and Bi's in Bi₂Se₃ by over half."], "caution": "Some of these results are doubtful; see the notes after them.", "structure": {"cell": {"a": 7.403, "c": 4.001}, "sites": [["Y", "3f", 0.408, 0, 0], ["Ru", "1a", 0, 0, 0], ["Ru", "2d", "1/3", "2/3", 0.5], ["In", "3g", 0.7445, 0, 0.5]], "relaxed_in": "r²SCAN", "starting_structure": "a calculated one from the Alexandria database"}, "values": {"sites": {"Y": {"Vzz_1e21_V_per_m2": 2.36, "asymmetry": 0.52}, "Ru1": {"Vzz_1e21_V_per_m2": 3.33, "asymmetry": 0.0, "isotope": "101Ru", "quadrupole_coupling_size_MHz": 37.1, "highest_NQR_line_MHz": 11.1}, "Ru2": {"Vzz_1e21_V_per_m2": 5.62, "asymmetry": 0.0, "isotope": "101Ru", "quadrupole_coupling_size_MHz": 62.5, "highest_NQR_line_MHz": 18.7}, "In": {"Vzz_1e21_V_per_m2": -2.54, "asymmetry": 0.45, "Vzz_axis": "at right angles to c", "isotope": "115In", "quadrupole_coupling_size_MHz": 47.5, "highest_NQR_line_MHz": 7.78}}}, "ground_state": {"method": "r²SCAN", "program": "dft", "energy_above_hull_meV_per_atom": 67, "magnetic_order": "none"}, "notes_on_the_results": {"notes": ["By Löwdin's projections, In's p orbital along the axis of Vzz holds 0.71 electrons, and the two across it 0.73 each on average. These counts move charge from anions to cations, so they compare only between sites with like neighbours, and to about 0.03 electron. In our tests an imbalance of under 0.2 electron followed the gradient poorly.", "At Y, Ru1 and Ru2, a coarser mesh of k-points may change the gradient by up to a quarter, or by 0.04 × 10²¹ V/m² where it is small."]}, "run_times": {"this_property": ["r²SCAN single point with electric field gradients (9 atoms, 2,420 k-points): 22 s on 16 vCPUs (AMD EPYC).", "r²SCAN single point with electric field gradients (9 atoms, 1,296 k-points): 38 s on 4 vCPUs (AMD EPYC).", "r²SCAN single point (9 atoms, 588 k-points): 30 s on 4 vCPUs (AMD EPYC).", "Together these used 10 vCPU-minutes."]}}